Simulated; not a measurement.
{"formula": "Sc11Ag4Al9", "space_group": "Cmmm", "property": "relaxed structure and formation energy", "method": {"name": "r²SCAN", "program": "dft", "known_error": "On alloys and other crystals with few anions or none in our tests, it missed measured formation enthalpies by 0.05 eV per atom and volumes by 1.5% on average. Its competing phases and elements may have used any of our builds. Put on one zero, their energies agreed within 0.13 meV per atom in nine of ten, but about one magnetic run in fifty ended in another state."}, "notes": ["The hull is built from a list of measured and predicted phases of these elements, in the same method. Most of those were relaxed by a learned potential and then loosely by DFT, which in a few left the potential's cell as it was.", "In our tests the cohesive energies of 22 transition metals missed by 0.4 eV per atom on average, and a compound carries its elements' errors in proportion.", "The states at the Fermi level are averaged over about 0.1 eV.", "A label such as Sc1 counts that element's sites, in the structure's order.", "The formation energy is relative to hcp Sc (ferromagnetic in r²SCAN, unlike the real metal; the moments lower that metal by about 40 meV per Sc atom), fcc Ag and fcc Al.", "Our list of phases has no other structure of this formula, so none was compared."], "values": {"formation_energy_eV_per_atom": -0.4, "energy_above_hull_meV_per_atom": 32, "cohesive_energy_eV_per_atom": 4.07, "band_gap_eV": 0.0, "states_at_fermi_level_per_eV_per_atom": 0.55, "unenhanced_sommerfeld_coefficient_mJ_per_K2_per_mol_of_atoms": 1.3, "density_g_per_cm3": 4.16, "volume_Å3_per_atom": 19.43, "magnetic_order": "none", "dimensions_of_bonding": 3, "is_polar": false, "nearest_neighbours_Å": {"Sc–Ag": 2.77, "Al–Al": 2.83, "Ag–Al": 2.89, "Sc–Al": 2.93}, "neighbours": {"Sc1": "8 Al at 2.93 Å and 4 Sc (2 at 3.29 and 2 at 3.34 Å) [cuboctahedron]", "Sc2 and Sc4": "4 Ag at 2.77 to 2.78 Å, 6 Al at 2.98 to 3.34 Å and 2 Sc at 3.34 Å", "Sc3": "8 Al (4 at 3.03 and 4 at 3.10 Å) and 5 Sc (2 at 3.18, 1 at 3.29 and 2 at 3.34 Å)", "Sc5": "2 Ag at 2.78 Å, 6 Al (4 at 2.99 and 2 at 3.05 Å) and 4 Sc (1 at 3.03, 1 at 3.18 and 2 at 3.34 Å)", "Ag": "6 Sc (2 at 2.77 and 4 at 2.78 Å) and 3 Al (2 at 2.89 and 1 at 2.92 Å)", "Al1": "4 Ag at 2.92 Å, 8 Sc (4 at 3.30 and 4 at 3.34 Å) and 2 Al at 3.34 Å", "Al2 and Al3": "1 Al at 2.83 to 3.00 Å, 1 Ag at 2.89 Å and 8 Sc at 2.93 to 3.10 Å"}, "shortest_distances_of_other_pairs_Å": {"Ag–Ag": 3.34}, "lowest_mixture_of_other_formulas": [{"formula": "ScAl", "space_group": "Pbam", "share_of_atoms": 0.75, "formation_energy_eV_per_atom": -0.479, "structure_is_from": "OQMD"}, {"formula": "ScAg2", "space_group": "I4/mmm", "share_of_atoms": 0.25, "formation_energy_eV_per_atom": -0.292, "structure_is_from": "the Materials Project"}], "energy_above_that_mixture_meV_per_atom": 32}, "structure": {"cell": {"a": 13.602, "b": 20.497, "c": 3.345}, "sites": [["Sc", "2a", 0, 0, 0], ["Sc", "4g", 0.2872, 0, 0], ["Sc", "4i", 0, 0.1607, 0], ["Sc", "4i", 0, 0.3615, 0], ["Sc", "8p", 0.2322, 0.177, 0], ["Ag", "8q", 0.153, 0.3999, 0.5], ["Al", "2c", 0.5, 0, 0.5], ["Al", "8q", 0.1042, 0.2627, 0.5], ["Al", "8q", 0.1388, 0.0731, 0.5]], "relaxed_in": "r²SCAN", "before_relaxation": {"source": "a guess, made by putting other elements into a known structure and scaling its cell", "space_group": "Cmmm", "cell": {"a": 13.62, "b": 20.52, "c": 3.385}, "sites": [["Sc", "2a", 0, 0, 0], ["Sc", "4g", 0.3043, 0, 0], ["Sc", "4i", 0, 0.1606, 0], ["Sc", "4i", 0, 0.3702, 0], ["Sc", "8p", 0.2364, 0.1744, 0], ["Ag", "8q", 0.153, 0.3989, 0.5], ["Al", "2c", 0.5, 0, 0.5], ["Al", "8q", 0.1039, 0.2648, 0.5], ["Al", "8q", 0.1452, 0.0712, 0.5]]}}, "notes_on_the_results": {"notes": ["DFT reaches this structure both by itself and after a learned potential has taken the relaxation's first steps. No distortion of lower symmetry was looked for, except any that an order of spins or orbitals brings, so the crystal may be unstable against one.", "No lower state came from starting with parallel or opposed spins."]}, "run_times": {"relaxation_and_ground_state": ["The learned potential PET-MAD, first guess at the structure, which DFT may not use (24 atoms): 10 s on 4 vCPUs (AMD EPYC).", "r²SCAN single point, 4 runs (24 atoms): from 21 s (72 k-points, light settings) to 98 s (24 k-points, spin-polarised) on 4 vCPUs (Intel Xeon), summing to 3.0 min.", "r²SCAN single point, 9 runs: from 9 s (24 atoms, 72 k-points, spin-polarised, light settings) to 72 s (48 atoms, 40 k-points, spin-polarised, light settings) on 16 vCPUs, summing to 4.7 min.", "r²SCAN relaxation, 2 runs (24 atoms): 23 s (99 k-points, 5 steps) and 24 s (40 k-points, 6 steps) on 16 vCPUs (Intel Xeon).", "r²SCAN single point with band energies (24 atoms, 108 k-points, bands at 111 k-points): 47 s on 16 vCPUs (Intel Xeon).", "Together these used 1.9 vCPU-hours."]}}